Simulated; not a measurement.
{"formula": "Y2MgCrO6", "space_group": "P-1", "property": "electric field gradients and quadrupole couplings", "method": {"name": "r²SCAN+U (U = 1 eV on Cr)", "program": "dft", "known_error": "In our tests on 74 crystals, none a known magnet or with a U, 83 quadrupole couplings lay typically 10% from the measured ones, but small ones can be far off, and in four salts with nearly degenerate d orbitals Fe's Mössbauer splittings were mostly 1.6 to 3 times too large."}, "notes": ["The gradients are for atoms at rest. Vzz is the tensor's principal value of largest size. A coupling is the size of eQVzz/h, for the isotope's tabulated quadrupole moment Q (Stone, IAEA, INDC(NDS)-0833, 2021). A site's number counts its element's sites in the structure's order.", "The gradients are those of the magnetic state, whose order, uneven filling of the orbitals or slight distortion can give a site a gradient or an asymmetry that the structure's symmetry forbids. Where it makes a site's atoms differ, the largest is given. An NQR line leaves out the hyperfine field of that order, which would split it.", "The remaining notes are on the crystal's structure and ground state.", "r²SCAN+U can choose the wrong magnetic order, or give one to a crystal that really has none."], "caution": "The crystal's structure or ground state is in some doubt; see the notes after the results.", "values": {"sites": {"Y": {"Vzz_1e21_V_per_m2": -8.62, "asymmetry": 0.48}, "Mg": {"Vzz_1e21_V_per_m2": 1.01, "asymmetry": 0.62, "Vzz_axis": "towards a neighbouring O", "isotope": "25Mg", "quadrupole_coupling_size_MHz": 4.86, "highest_NQR_line_MHz": 1.37}, "Cr": {"Vzz_1e21_V_per_m2": -9.41, "asymmetry": 0.15, "isotope": "53Cr", "quadrupole_coupling_size_MHz": 34.1, "highest_NQR_line_MHz": 17.1}, "O1": {"Vzz_1e21_V_per_m2": 2.89, "asymmetry": 0.48, "isotope": "17O", "quadrupole_coupling_size_MHz": 1.79, "highest_NQR_line_MHz": 0.515}, "O2": {"Vzz_1e21_V_per_m2": 2.44, "asymmetry": 0.67, "isotope": "17O", "quadrupole_coupling_size_MHz": 1.51, "highest_NQR_line_MHz": 0.421}, "O3": {"Vzz_1e21_V_per_m2": -3.82, "asymmetry": 0.64, "isotope": "17O", "quadrupole_coupling_size_MHz": 2.36, "highest_NQR_line_MHz": 0.663}}}, "structure": {"cell": {"a": 5.314, "b": 5.381, "c": 5.362, "alpha": 91.33, "beta": 119.1, "gamma": 119.15}, "sites": [["Y", "2i", 0.4977, 0.7252, 0.2472], ["Mg", "1a", 0, 0, 0], ["Cr", "1g", 0, 0.5, 0.5], ["O", "2i", 0.1204, 0.3187, 0.8103], ["O", "2i", 0.1299, 0.3216, 0.3238], ["O", "2i", 0.4727, 0.8461, 0.7417]], "relaxed_in": "r²SCAN+U (U = 1 eV on Cr)", "starting_structure": "a calculated one from the Alexandria database"}, "ground_state": {"method": "r²SCAN+U", "program": "dft", "energy_above_hull_meV_per_atom": 54, "magnetic_order": "antiferromagnetic", "kind_of_order_is_decided_in_this_method": false}, "notes_on_the_results": {"notes": ["The remaining notes are on the crystal's structure and ground state.", "Another structure of this formula, one from our own calculations in space group P2_1/c, lies 51 meV per atom below the crystal.", "The magnetic order is undecided, since the lowest states are too close to rank with confidence.", "The gap depends on the order: in r²SCAN+U and on the same k-points, another state, with a net moment of 2.0 μB per formula unit, has a gap that is 0.29 eV narrower.", "The electrons with a U may settle in several states, and this is the lowest that a search found in this cell.", "In our tests on oxides of tetravalent or pentavalent Cr, so narrow a gap in r²SCAN with a U was typically a quarter of HSE06's. So it may be several times too narrow, though the only one that we could set against measurement was too wide."]}, "run_times": {"this_property": ["r²SCAN+U single point with electric field gradients (20 atoms, 196 k-points, spin-polarised): 32 s on 16 vCPUs (AMD EPYC)."]}}